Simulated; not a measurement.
{"formula": "CoNbO4", "space_group": "C2/m", "property": "Raman spectrum", "method": {"name": "harmonic modes at Γ, from force constants and Born charges by perturbation theory in r²SCAN+U, and Raman tensors by perturbation theory in r²SCAN, with Placzek's formula for a powder's areas at 532 nm and 300 K, off resonance", "program": "The DFT code, with our own scripts for the modes, their symmetries and their areas", "known_error": "In our tests on 40 insulators, half of 110 measured Raman lines were met within 1.4%, and nine in ten within 7%; the line of largest area was the one that is measured strongest in 8 of 10 crystals (whose spectra we took from memory), and no efficiency was set against a measured one."}, "notes": ["Strongest means of largest area. Widths aren't calculated, and a narrow line may stand taller.", "Only a few kinds of bond are examined in naming a mode's motion, so it may also stretch others.", "The remaining notes are on the crystal's structure and ground state.", "In a compound of low-spin Fe, Co or Ni without moments, the gap in r²SCAN+U can be too wide as well as too narrow."], "caution": "Some of these results are doubtful; see the notes after them.", "structure": {"cell": {"a": 12.075, "b": 3.803, "c": 6.456, "beta": 107.86}, "sites": [["Co", "4i", 0.2052, 0, 0.3283], ["Nb", "4i", 0.1049, 0, 0.7365], ["O", "4i", 0.0569, 0, 0.3625], ["O", "4i", 0.1438, 0, 0.026], ["O", "4i", 0.2639, 0, 0.6395], ["O", "4i", 0.3587, 0, 0.3025]], "relaxed_in": "r²SCAN+U (U = 2.3 eV on Co)", "starting_structure": "a measured one from the Crystallography Open Database"}, "values": {"lines_allowed_by_symmetry": 18, "strongest_line_cm-1": 533, "strongest_line_percent_of_area": 18, "strongest_line_efficiency_1e-9_per_cm_per_sr": 2100, "total_efficiency_1e-9_per_cm_per_sr": 12000, "lines": [{"frequency_cm-1": 123, "symmetry": "Bg", "area_percent_of_strongest": 9, "kinetic_energy_and_motion": "Nb 89%"}, {"frequency_cm-1": 169, "symmetry": "Ag", "area_percent_of_strongest": 21, "kinetic_energy_and_motion": "O 75%, Co 17%"}, {"frequency_cm-1": 182, "symmetry": "Ag", "area_percent_of_strongest": 5, "kinetic_energy_and_motion": "Nb 71%, O 17%"}, {"frequency_cm-1": 211, "symmetry": "Bg", "area_percent_of_strongest": 2, "kinetic_energy_and_motion": "O 65%, Co 35%"}, {"frequency_cm-1": 234, "symmetry": "Ag", "area_percent_of_strongest": 15, "kinetic_energy_and_motion": "Nb 58%, O 27%"}, {"frequency_cm-1": 297, "symmetry": "Bg", "area_percent_of_strongest": "<1", "kinetic_energy_and_motion": "O 93%"}, {"frequency_cm-1": 324, "symmetry": "Ag", "area_percent_of_strongest": 7, "kinetic_energy_and_motion": "O 55%, Co 35%"}, {"frequency_cm-1": 343, "symmetry": "Bg", "area_percent_of_strongest": 8, "kinetic_energy_and_motion": "Co 49%, O 47%"}, {"frequency_cm-1": 383, "symmetry": "Ag", "area_percent_of_strongest": 43, "kinetic_energy_and_motion": "O 56%, Co 39%"}, {"frequency_cm-1": 422, "symmetry": "Ag", "area_percent_of_strongest": 53, "kinetic_energy_and_motion": "Co 41%, O 37%, Nb 22%"}, {"frequency_cm-1": 465, "symmetry": "Ag", "area_percent_of_strongest": 62, "kinetic_energy_and_motion": "O 73%, Co 23%"}, {"frequency_cm-1": 507, "symmetry": "Ag", "area_percent_of_strongest": 55, "kinetic_energy_and_motion": "O 96%"}, {"frequency_cm-1": 530, "symmetry": "Ag", "area_percent_of_strongest": 32, "kinetic_energy_and_motion": "O 98%; stretches Co–O"}, {"frequency_cm-1": 533, "symmetry": "Ag", "area_percent_of_strongest": 100, "kinetic_energy_and_motion": "O 83%; stretches Co–O"}, {"frequency_cm-1": 545, "symmetry": "Bg", "area_percent_of_strongest": 15, "kinetic_energy_and_motion": "O 88%; stretches Co–O"}, {"frequency_cm-1": 651, "symmetry": "Bg", "area_percent_of_strongest": 18, "kinetic_energy_and_motion": "O 98%; stretches Nb–O"}, {"frequency_cm-1": 814, "symmetry": "Ag", "area_percent_of_strongest": 22, "kinetic_energy_and_motion": "O 92%; stretches Nb–O and Co–O"}, {"frequency_cm-1": 932, "symmetry": "Ag", "area_percent_of_strongest": 87, "kinetic_energy_and_motion": "O 92%; stretches Nb–O and Co–O"}], "optical_modes_by_where_symmetry_allows_them": {"Raman": "12Ag + 6Bg", "infrared": "5Au + 10Bu"}, "mean_electronic_permittivity": 5.79}, "ground_state": {"method": "r²SCAN+U", "program": "dft", "energy_above_hull_meV_per_atom": 48, "magnetic_order": "none"}, "notes_on_the_results": {"notes": ["The line at 932 cm⁻¹ is 87% as strong as the strongest, so a small error could make them change places.", "In the vibration at 533 cm⁻¹, with the largest move of an atom taken as 0.1 Å, the first-order changes of length include −0.01 to +0.03 Å for Nb–O (1.78 to 1.98 Å long, and changing most at 1.98) and −0.12 to +0.04 Å for Co–O (1.86 to 1.94 Å long, and changing most at 1.91).", "For the three strongest lines, the sites with at least 15% of the kinetic energy are: O4 (70%) in the Ag line at 533 cm⁻¹; O2 (86%) in the Ag line at 932 cm⁻¹; O1 (44%) and Co (23%) in the Ag line at 465 cm⁻¹. An element's sites are numbered in the structure's order.", "With a least direct gap of only 1.17 eV in r²SCAN, the Raman strengths are rough, and in our test a gap of 1.2 eV gave ZnO the wrong strongest line. They grow fast as a gap narrows, so any error in the gap shows in them, and a laser of 2.33 eV that is near the real gap, or above it, gives other strengths, by resonance.", "A separate calculation of its harmonic spectrum, by frozen waves, found no imaginary mode at its own wavevectors."]}, "run_times": {"this_property": ["r²SCAN+U DFPT Γ-point phonons, permittivity and Born charges with their ground state (12 atoms, 120 k-points, 480-point k-mesh for the field's response in a reduced basis, 1,024-point k-mesh for the sum of the electric susceptibility): 9.0 min on 16 vCPUs (AMD EPYC).", "r²SCAN DFPT Raman tensors and χ⁽²⁾ with their ground state (12 atoms, 144 k-points, 847-point k-mesh for the density and further k-points of its own for the field's response): 6.0 min on 16 vCPUs (AMD EPYC).", "r²SCAN single point, 2 runs (12 atoms): 6 s (72 k-points) and 15 s (270 k-points) on 4 vCPUs (AMD EPYC).", "r²SCAN single point with band energies (12 atoms, 270 k-points, bands at 142 k-points): 11 s on 16 vCPUs (AMD EPYC).", "r²SCAN single point with band energies, 2 runs (12 atoms, 270 k-points): 10 s (bands at 28 k-points) and 11 s (bands at 22 k-points) on 4 vCPUs (AMD EPYC).", "Together these used 4.1 vCPU-hours."]}}